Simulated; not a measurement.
{"formula": "Ti3Mn2RuSi3", "space_group": "Amm2", "property": "surface energy and work function", "of": {"face": "(0 1 0)", "terminations": ["half a plane of Mn, with Si at 0.42 Å beneath it as cut", "half a plane of Mn, with TiRuSi at 1.44 Å beneath it as cut"]}, "method": {"name": "r²SCAN on a slab", "program": "dft"}, "notes": ["The cut leaves half of one plane on each side, and a face that ends in a whole plane can have very different values.", "The slab's two sides differ, so its energy and stress are their means, and any pair of numbers is in the order of the terminations.", "The slab is bare and stoichiometric. A learned potential (PET-OMat) chose its cut and starting positions, from which r²SCAN relaxed it, with its middle held.", "The remaining notes are on the crystal's structure and ground state.", "r²SCAN can give a metal moments that are too large, or that the real one lacks, and can choose the wrong order."], "caution": "Some of these results are doubtful; see the notes after them.", "structure": {"cell": {"a": 3.369, "b": 11.249, "c": 6.54}, "sites": [["Ti", "2a", 0, 0, 0], ["Ti", "4d", 0, 0.2084, 0.3851], ["Mn", "4e", 0.5, 0.1286, 0.7194], ["Ru", "2b", 0.5, 0, 0.3433], ["Si", "2a", 0, 0, 0.5993], ["Si", "4e", 0.5, 0.1659, 0.091]], "relaxed_in": "r²SCAN", "starting_structure": "a calculated one from the Open Quantum Materials Database", "slab": {"atoms": 36, "thickness_A": 11.2, "surface_cell": {"a": 3.37, "b": 13.08, "gamma": 90.0}}}, "values": {"mean_surface_energy_J_per_m2": null, "work_function_eV": null}, "ground_state": {"method": "r²SCAN", "program": "dft", "energy_above_hull_meV_per_atom": 30, "magnetic_order": "ferrimagnetic"}, "notes_on_the_results": {"notes": ["The slab, or the cell that it's set against, may not have kept the crystal's state of spins and orbitals. So its figures are unreliable, and none is given as a value.", "The cut breaks 13.6 Ti–Mn (2.72 to 2.90 Å), 13.6 Ti–Si (2.58 to 2.73 Å), 9.1 Mn–Si (2.35 to 2.47 Å), 9.1 Ti–Ru (2.90 Å), 9.1 Ti–Ti (3.36 to 3.44 Å), 4.5 Ru–Si (2.49 Å), 2.3 Mn–Mn (2.89 Å) and 2.3 Mn–Ru (2.85 Å) bonds per nm², for the two new faces together."], "on_the_method": {"known_error": "None applies, since it gives no value."}}, "run_times": {"this_property": ["The learned potential PET-OMat, first guess at the structure, which DFT may not use (18 atoms): 10 s on 4 vCPUs (Intel Xeon).", "The learned potential PET-OMat, screening and relaxations of candidate slabs, 3 runs (at most 96 atoms): from 51 s (1 face) to 4.9 min (12 faces) on 16 vCPUs (AMD EPYC), summing to 7.6 min.", "r²SCAN relaxation in a fixed cell, 5 runs (spin-polarised, cell with vacuum): from 72 s (18 atoms, 66 k-points, 5 steps) to 8.9 min (90 atoms, 15 k-points, 7 steps) on 16 vCPUs, summing to 17 min.", "r²SCAN single point, 9 runs (spin-polarised): from 73 s (18 atoms, 918 k-points) to 8.4 min (90 atoms, 32 k-points, cell with vacuum) on 16 vCPUs, summing to 30 min.", "Together these used 14 vCPU-hours.", "These runs were for 5 cuts of its faces together."]}}